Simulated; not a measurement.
{"formula": "AgGaSiS4", "space_group": "I-4", "property": "point defect", "of": {"defect": "Mg on Ga's site"}, "method": {"name": "HSE06 supercell at one k-point, with the atoms held where r²SCAN left them after a search in PBEsol, and corrected for its size", "program": "VASP 6.6.1, with our DFT code for the band gap and the permittivities, and pydefect 0.10.1 for the correction", "known_error": "Only two deep acceptors' levels were checked, which were 0.06 and 0.13 eV deeper than measured; it binds localised holes less deeply than our study in r²SCAN, by up to 2 eV in the widest gaps."}, "notes": ["Charges from +3 to −1 were calculated, in a supercell of 56 atoms whose images lie 11.5 Å apart. There, at one mean-value k-point, away from Γ, VASP relaxed 14 defect structures with PBEsol, and then, with r²SCAN, the best at each charge that the defect held. A relaxation stops, often at its first step in the second functional, once it is predicted to gain under 4 meV more in the first or 8 meV in the second, and that gain is counted. One that runs out of steps may have up to 50 meV left. The size correction (after Kumagai and Oba) uses a static permittivity of 8.1 to 8.2 by axis.", "Only the nearest neighbours are listed, so longer bonds may be left out.", "The remaining notes are on the crystal's structure and ground state.", "r²SCAN puts Cu's and Ag's filled d levels too high, so such a compound's gap is typically 0.6 to 1.1 eV too narrow, and can close."], "caution": "Some of these results are doubtful; see the notes after them.", "values": {"host_band_gap_eV": 3.56, "stable_charges": [0, -1], "further_charges_may_be_stable": true, "transition_levels": [{"charges": "0/-1", "above_valence_band_eV": 0.36, "below_conduction_band_eV": 3.2}]}, "structure": {"cell": {"a": 5.735, "c": 9.425}, "sites": [["Ag", "2a", 0, 0, 0], ["Ga", "2b", 0, 0, 0.5], ["Si", "2c", 0, 0.5, 0.25], ["S", "8g", 0.2093, 0.253, 0.3617]], "relaxed_in": "r²SCAN", "starting_structure": "a calculated one from the Alexandria database"}, "ground_state": {"method": "r²SCAN", "program": "our DFT code", "energy_above_hull_meV_per_atom": 0, "magnetic_order": "none"}, "notes_on_the_results": {"notes": ["VASP then ran HSE06 on three of the defect's structures and on the perfect cell, with the atoms held. Those are the states that were stable in r²SCAN or might become so, and the hybrid hasn't tested any other charge. The valence-band top is the perfect cell's highest level, moved by r²SCAN's step from its k-point to the true top, and the gap of 3.6 eV is HSE06's by our DFT code.", "As the Fermi level rises through the gap, the defect's charge goes from 0 to −1. (0/−1) lies 0.36 eV above the valence-band top and 3.20 eV below the conduction-band bottom. No positive state was found to be stable in the gap (but no starting structure put a second hole into the first one's distortion).", "Counting from the valence-band top, the study from r²SCAN's energies, in the same gap, has (0/−1) at 0.60 eV. That study's energy at a charge of 0 isn't plain r²SCAN's, whose self-interaction tends to spread a carrier. The trapped hole's energy is taken from its orbital, as calculated in the same structure without that carrier.", "At a charge of −1, it has 4 S at 2.40 Å, where Ga had 4 S at 2.29 Å. At a charge of 0, with one unpaired electron and 60% of the atoms' spin on two S and one Ag, it has 4 S at 2.39 to 2.46 Å, where Ga had 4 S at 2.29 Å.", "With self-interaction taken out, the study in r²SCAN traps a hole 0.60 eV from the valence-band top, at a charge of 0. Methods can differ by half an eV or more on such a carrier, even on one structure.", "HSE06 often makes so wide a gap too narrow, by a few tenths of an eV or, in the widest, by over 2 eV, so levels may lie further from one edge or both than is given, and one just inside the true gap may be missed."]}, "run_times": {"this_property": ["Our DFT code, r²SCAN single point (7 atoms, 4×4×4 k-mesh): 6 s on 4 vCPUs (AMD EPYC).", "Our DFT code, HSE06 single point with band energies (7 atoms, 4×4×4 k-mesh, bands at 3 k-points): 27 s on 16 vCPUs (AMD EPYC).", "Our DFT code, r²SCAN single point with band energies (7 atoms, 5×5×5 k-mesh, bands at 4 k-points): 7 s on 4 vCPUs (AMD EPYC).", "Our DFT code, r²SCAN DFPT Γ-point phonons, permittivity and Born charges with their ground state (7 atoms, 4×4×4 k-mesh, further k-points of its own for the field's response): 15 s on 16 vCPUs (AMD EPYC).", "pydefect, finite-size charge corrections, 21 runs: 2 to 3 s each on 4 vCPUs (Intel Xeon), summing to 43 s.", "Its runs, timed or not, include those on the perfect crystal, and the semilocal search for the defect's structures."]}}